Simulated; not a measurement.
{"series": "Core levels after a step on bare Co(0001): a precursor of Mo dissociates at its bond to Cl", "what_changes": "the rest of the precursor", "about": "These values are gathered from the members' own records, and the series may have further members that aren't given here. A pair of members is compared in the methods that have both. The methods disagree on it if two put it in opposite orders, each by more than any stated margin, and it's otherwise too close to tell if one is within that margin. Signs are counted likewise. A percentage is null where the mean size is within the margin. Agreement between methods doesn't show that they're right.", "quantities": [{"quantity": "Mo 3d5/2 binding energy from the Fermi level, in eV", "methods_and_checks": ["Plane-wave PAW DFT in VASP 6.6.1, as the difference of total energies with and without a core hole, corrected on a surface for the hole's periodic images. Each functional takes the same structure, which r²SCAN+rVV10 in our DFT code relaxed, mostly from a learned potential's proposal. Each element's binding energies are tied to one measured line, so the functionals' agreement on their size shows little, and it's their changes between members that test them. The runs have a frozen core, and on our test molecules r²SCAN's 2p shifts of Al, Si, P and S were on average 6 to 7% larger than all-electron PySCF's, by up to 0.6 eV, and some metals' were off by as large a share or more. A small shift whose initial- and final-state parts nearly cancel can be off by a larger one. A member with unlike atoms of an element gives the sort that its note names. Unless the quantity names an element, that atom can be of another element from one member to the next, as the one that binds comes first. Outside metals each face has its own zero, its vacuum level, so a change of binding energy between faces includes that of their potentials, and spectra wouldn't show it as it stands. Members can differ in their site and coverage, and their own records have the known errors."], "members": [{"member": "MoOCl₄", "note": "3d5/2 of Mo in Cl3MoO, bonded to O and 3 Cl, and to Co of the surface; its own record has a doubt; its sort is unchecked against measurements", "r²SCAN": 228.55, "RPBE": 228.58, "PBEsol": 228.6}, {"member": "MoO₂Cl₂", "note": "3d5/2 of Mo in ClMoO2, bonded to 2 O and Cl, and to Co of the surface; its own record has a doubt; its sort is unchecked against measurements", "r²SCAN": 229.28, "RPBE": 229.24, "PBEsol": 229.23}], "agreement": {"margin": 0.1, "all methods": {"on_each_member's_sign": {"agree": 2, "disagree": 0}, "on_each_pair's_order": {"agree": 1, "disagree": 0}}, "RPBE against r²SCAN": {"on_each_member's_sign": {"agree": 2, "disagree": 0}, "on_each_pair's_order": {"agree": 1, "disagree": 0}, "mean_difference": -0.005, "mean_absolute_difference_as_percent_of_the_mean_size": 0.0, "mean_absolute_difference_in_changes_between_members_as_percent_of_their_mean_size": 9.6}, "PBEsol against r²SCAN": {"on_each_member's_sign": {"agree": 2, "disagree": 0}, "on_each_pair's_order": {"agree": 1, "disagree": 0}, "mean_difference": 0.0, "mean_absolute_difference_as_percent_of_the_mean_size": 0.0, "mean_absolute_difference_in_changes_between_members_as_percent_of_their_mean_size": 13.7}}}, {"quantity": "Cl 2p3/2 binding energy from the Fermi level, in eV", "methods_and_checks": ["Plane-wave PAW DFT in VASP 6.6.1, as the difference of total energies with and without a core hole, corrected on a surface for the hole's periodic images. Each functional takes the same structure, which r²SCAN+rVV10 in our DFT code relaxed, mostly from a learned potential's proposal. Each element's binding energies are tied to one measured line, so the functionals' agreement on their size shows little, and it's their changes between members that test them. The runs have a frozen core, and on our test molecules r²SCAN's 2p shifts of Al, Si, P and S were on average 6 to 7% larger than all-electron PySCF's, by up to 0.6 eV, and some metals' were off by as large a share or more. A small shift whose initial- and final-state parts nearly cancel can be off by a larger one. A member with unlike atoms of an element gives the sort that its note names. Unless the quantity names an element, that atom can be of another element from one member to the next, as the one that binds comes first. Outside metals each face has its own zero, its vacuum level, so a change of binding energy between faces includes that of their potentials, and spectra wouldn't show it as it stands. Members can differ in their site and coverage, and their own records have the known errors."], "members": [{"member": "MoOCl₄", "note": "2p3/2 of Cl, bonded to 3 Co of the surface; its sort is unchecked against measurements", "r²SCAN": 198.59, "RPBE": 198.63, "PBEsol": 198.67}, {"member": "MoO₂Cl₂", "note": "2p3/2 of Cl, bonded to 3 Co of the surface; its sort is unchecked against measurements", "r²SCAN": 198.61, "RPBE": 198.68, "PBEsol": 198.7}], "agreement": {"margin": 0.1, "all methods": {"on_each_member's_sign": {"agree": 2, "disagree": 0}, "on_each_pair's_order": {"agree": 0, "disagree": 0, "too_close_to_tell": 1}}, "RPBE against r²SCAN": {"on_each_member's_sign": {"agree": 2, "disagree": 0}, "on_each_pair's_order": {"agree": 0, "disagree": 0, "too_close_to_tell": 1}, "mean_difference": 0.055, "mean_absolute_difference_as_percent_of_the_mean_size": 0.0, "mean_absolute_difference_in_changes_between_members_as_percent_of_their_mean_size": null}, "PBEsol against r²SCAN": {"on_each_member's_sign": {"agree": 2, "disagree": 0}, "on_each_pair's_order": {"agree": 0, "disagree": 0, "too_close_to_tell": 1}, "mean_difference": 0.085, "mean_absolute_difference_as_percent_of_the_mean_size": 0.0, "mean_absolute_difference_in_changes_between_members_as_percent_of_their_mean_size": null}}}, {"quantity": "O 1s binding energy from the Fermi level, in eV", "methods_and_checks": ["Plane-wave PAW DFT in VASP 6.6.1, as the difference of total energies with and without a core hole, corrected on a surface for the hole's periodic images. Each functional takes the same structure, which r²SCAN+rVV10 in our DFT code relaxed, mostly from a learned potential's proposal. Each element's binding energies are tied to one measured line, so the functionals' agreement on their size shows little, and it's their changes between members that test them. The runs have a frozen core, and on our test molecules r²SCAN's 2p shifts of Al, Si, P and S were on average 6 to 7% larger than all-electron PySCF's, by up to 0.6 eV, and some metals' were off by as large a share or more. A small shift whose initial- and final-state parts nearly cancel can be off by a larger one. A member with unlike atoms of an element gives the sort that its note names. Unless the quantity names an element, that atom can be of another element from one member to the next, as the one that binds comes first. Outside metals each face has its own zero, its vacuum level, so a change of binding energy between faces includes that of their potentials, and spectra wouldn't show it as it stands. Members can differ in their site and coverage, and their own records have the known errors."], "members": [{"member": "MoOCl₄", "note": "1s of O in Cl3MoO, bonded to Mo, and to 3 Co of the surface; its sort is unchecked against measurements", "r²SCAN": 530.16, "RPBE": 530.36, "PBEsol": 530.63}, {"member": "MoO₂Cl₂", "note": "1s of O in ClMoO2, bonded to Mo, and to 2 Co of the surface; its sort is unchecked against measurements", "r²SCAN": 530.32, "RPBE": 530.44, "PBEsol": 530.64}], "agreement": {"margin": 0.1, "all methods": {"on_each_member's_sign": {"agree": 2, "disagree": 0}, "on_each_pair's_order": {"agree": 0, "disagree": 0, "too_close_to_tell": 1}}, "RPBE against r²SCAN": {"on_each_member's_sign": {"agree": 2, "disagree": 0}, "on_each_pair's_order": {"agree": 0, "disagree": 0, "too_close_to_tell": 1}, "mean_difference": 0.16, "mean_absolute_difference_as_percent_of_the_mean_size": 0.0, "mean_absolute_difference_in_changes_between_members_as_percent_of_their_mean_size": 50.0}, "PBEsol against r²SCAN": {"on_each_member's_sign": {"agree": 2, "disagree": 0}, "on_each_pair's_order": {"agree": 0, "disagree": 0, "too_close_to_tell": 1}, "mean_difference": 0.395, "mean_absolute_difference_as_percent_of_the_mean_size": 0.1, "mean_absolute_difference_in_changes_between_members_as_percent_of_their_mean_size": 93.8}}}, {"quantity": "shift from the substrate's own line, of a surface atom that the species has changed, in eV", "methods_and_checks": ["Plane-wave PAW DFT in VASP 6.6.1, as the difference of total energies with and without a core hole, corrected on a surface for the hole's periodic images. Each functional takes the same structure, which r²SCAN+rVV10 in our DFT code relaxed, mostly from a learned potential's proposal. Each element's binding energies are tied to one measured line, so the functionals' agreement on their size shows little, and it's their changes between members that test them. The runs have a frozen core, and on our test molecules r²SCAN's 2p shifts of Al, Si, P and S were on average 6 to 7% larger than all-electron PySCF's, by up to 0.6 eV, and some metals' were off by as large a share or more. A small shift whose initial- and final-state parts nearly cancel can be off by a larger one. A member with unlike atoms of an element gives the sort that its note names. Unless the quantity names an element, that atom can be of another element from one member to the next, as the one that binds comes first. Outside metals each face has its own zero, its vacuum level, so a change of binding energy between faces includes that of their potentials, and spectra wouldn't show it as it stands. Members can differ in their site and coverage, and their own records have the known errors."], "members": [{"member": "MoOCl₄", "note": "2p3/2 of surface Co bonded to 9 Co, and to O of the species; its own record has a doubt; its sort is unchecked against measurements", "r²SCAN": -0.06, "RPBE": -0.1, "PBEsol": -0.11}, {"member": "MoO₂Cl₂", "note": "2p3/2 of surface Co bonded to 9 Co, and to O of the species; its own record has a doubt; its sort is unchecked against measurements", "r²SCAN": -0.09, "RPBE": -0.18, "PBEsol": -0.18}], "agreement": {"margin": 0.1, "all methods": {"on_each_member's_sign": {"agree": 0, "disagree": 0, "too_close_to_tell": 2}, "on_each_pair's_order": {"agree": 0, "disagree": 0, "too_close_to_tell": 1}}, "RPBE against r²SCAN": {"on_each_member's_sign": {"agree": 0, "disagree": 0, "too_close_to_tell": 2}, "on_each_pair's_order": {"agree": 0, "disagree": 0, "too_close_to_tell": 1}, "mean_difference": -0.065, "mean_absolute_difference_as_percent_of_the_mean_size": null, "mean_absolute_difference_in_changes_between_members_as_percent_of_their_mean_size": null}, "PBEsol against r²SCAN": {"on_each_member's_sign": {"agree": 0, "disagree": 0, "too_close_to_tell": 2}, "on_each_pair's_order": {"agree": 0, "disagree": 0, "too_close_to_tell": 1}, "mean_difference": -0.07, "mean_absolute_difference_as_percent_of_the_mean_size": null, "mean_absolute_difference_in_changes_between_members_as_percent_of_their_mean_size": null}}}]}